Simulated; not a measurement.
{"formula": "Co2AlB2", "space_group": "P4/mbm", "property": "plasma frequency and Fermi velocity", "method": {"name": "r²SCAN", "program": "The DFT code and BoltzTraP2 26.3.1", "known_error": "In our tests on 28 metals, its plasma frequencies missed the measured ones by 13% in the median and were mostly too high, most of all in the magnets Fe and FeSn, at 1.7 and 2.6 times the measured."}, "notes": ["BoltzTraP2 interpolated the bands from 517 irreducible k-points. The sums over the Fermi surface are at 300 K, without spin–orbit coupling. The plasma frequency is Drude's, unscreened. All electrons are taken to have one mean free path λ, which isn't calculated. Correlations that make electrons heavier are left out.", "These are the figures of the magnetic order that is given, and can change much with that order.", "The remaining notes are on the crystal's structure and ground state.", "r²SCAN puts the magnetic metals Cr, Fe and Co too low in energy beside many of their compounds, so one that has been made can seem unstable, most of all where that element is among its competing phases.", "r²SCAN can give a metal moments that are too large, or that the real one lacks, and can choose the wrong order."], "caution": "The crystal's structure or ground state is in some doubt; see the notes after the results.", "structure": {"cell": {"a": 5.719, "c": 2.63}, "sites": [["Co", "4g", 0.178, 0.678, 0], ["Al", "2b", 0, 0, 0.5], ["B", "4h", 0.3892, 0.8892, 0.5]], "relaxed_in": "r²SCAN", "starting_structure": "a calculated one from the Alexandria database"}, "values": {"plasma_frequency_eV": 3.06, "rms_fermi_velocity_1e5_m_per_s": 3.11, "resistivity_times_mean_free_path_1e-16_ohm_m2": 17.3, "lowest_plasma_frequency_eV": 2.57, "highest_plasma_frequency_eV": 3.87, "resistivity_times_mean_free_path_along_best_axis_1e-16_ohm_m2": 11.9, "resistivity_times_mean_free_path_along_worst_axis_1e-16_ohm_m2": 22.3}, "ground_state": {"method": "r²SCAN", "program": "dft", "energy_above_hull_meV_per_atom": 89, "magnetic_order": "antiferromagnetic", "kind_of_order_is_decided_in_this_method": false}, "notes_on_the_results": {"notes": ["The plasma frequency is 2.57 eV in the ab plane and 3.87 along c, with a root mean square of 3.06. On their own k-mesh, these sums have 0.32 states per eV and atom at the Fermi level.", "The resistivity times λ is 22.3 × 10⁻¹⁶ Ω m² in the ab plane and 11.9 along c, with a harmonic mean of 17.3.", "The remaining notes are on the crystal's structure and ground state.", "Another structure of this formula, one built by analogy with a form of Fe₂AlB₂, in space group Cmmm, lies 21 meV per atom below the crystal.", "The magnetic order is undecided, since the lowest states are too close to rank with confidence.", "In its magnetic order, a distortion strains the crystal by up to 0.2% and shifts atoms by up to 0.02 Å, which is averaged out in the structure that is given."]}, "run_times": {"this_property": ["r²SCAN single point with band energies, 6 runs (20 atoms, 468 k-points, spin-polarised): from 22 s (bands at 87 k-points) to 54 s (bands at 320 k-points) on 16 vCPUs (AMD EPYC), summing to 3.4 min.", "BoltzTraP2, band interpolation and Boltzmann transport, 3 runs (20 atoms, 18 bands): from 5 s (216 irreducible k-points) to 7 s (517 irreducible k-points) on 4 vCPUs (Intel Xeon), summing to 18 s.", "Together these used 56 vCPU-minutes."]}}